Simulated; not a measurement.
{"formula": "Nb4Ir5Zn", "space_group": "P4/mmm", "property": "plasma frequency and Fermi velocity", "method": {"name": "r²SCAN", "program": "The DFT code and BoltzTraP2 26.3.1", "known_error": "In our tests on 28 metals, its plasma frequencies missed the measured ones by 13% in the median and were mostly too high, most of all in the magnets Fe and FeSn, at 1.7 and 2.6 times the measured."}, "notes": ["BoltzTraP2 interpolated the bands from 364 irreducible k-points. The sums over the Fermi surface are at 300 K, without spin–orbit coupling. The plasma frequency is Drude's, unscreened. All electrons are taken to have one mean free path λ, which isn't calculated. Correlations that make electrons heavier are left out."], "structure": {"cell": {"a": 2.884, "c": 18.533}, "sites": [["Nb", "2g", 0, 0, 0.1033], ["Nb", "2g", 0, 0, 0.311], ["Ir", "1c", 0.5, 0.5, 0], ["Ir", "2h", 0.5, 0.5, 0.207], ["Ir", "2h", 0.5, 0.5, 0.4097], ["Zn", "1b", 0, 0, 0.5]], "relaxed_in": "r²SCAN", "starting_structure": "a calculated one from the Alexandria database"}, "values": {"plasma_frequency_eV": 6.59, "rms_fermi_velocity_1e5_m_per_s": 6.07, "resistivity_times_mean_free_path_1e-16_ohm_m2": 7.38, "lowest_plasma_frequency_eV": 5.25, "highest_plasma_frequency_eV": 7.17, "resistivity_times_mean_free_path_along_best_axis_1e-16_ohm_m2": 6.0, "resistivity_times_mean_free_path_along_worst_axis_1e-16_ohm_m2": 13.7}, "ground_state": {"method": "r²SCAN", "program": "dft", "energy_above_hull_meV_per_atom": 47, "magnetic_order": "none"}, "notes_on_the_results": {"notes": ["The plasma frequency is 7.17 eV in the ab plane and 5.25 along c, with a root mean square of 6.59. On their own k-mesh, these sums have 0.70 states per eV and atom at the Fermi level.", "The resistivity times λ is 6.00 × 10⁻¹⁶ Ω m² in the ab plane and 13.7 along c, with a harmonic mean of 7.38."]}, "run_times": {"this_property": ["r²SCAN single point with band energies (10 atoms, 392 k-points, bands at 70 k-points): 20 s on 4 vCPUs (AMD EPYC).", "r²SCAN single point with band energies, 4 runs (10 atoms, 392 k-points): from 10 s (bands at 161 k-points) to 19 s (bands at 364 k-points) on 16 vCPUs (AMD EPYC), summing to 62 s.", "BoltzTraP2, band interpolation and Boltzmann transport, 3 runs (10 atoms, 16 bands): from 14 s (161 irreducible k-points) to 17 s (364 irreducible k-points) on 4 vCPUs (AMD EPYC), summing to 46 s.", "Together these used 21 vCPU-minutes."]}}